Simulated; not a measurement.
{"formula": "CaC2O4·3H2O", "space_group": "P-1", "property": "lattice thermal conductivity", "of": {"temperature_K": 600}, "method": {"name": "the phonons' Boltzmann equation with three-phonon, four-phonon and isotope scattering, and wave-like tunnelling between branches, on forces from r²SCAN+rVV10", "program": "The DFT code, phono3py 4.13 and FourPhonon 1.3, with our own scripts for the force constants", "known_error": "In our tests near 300 K, some in PBEsol, crystals that were too anharmonic for this method or had imaginary modes came out at 0.3 to 4 times the measured value."}, "notes": ["An element's sites are numbered in the order in which the structure lists them.", "Wavevectors q are in the reciprocal axes of the conventional cell.", "The remaining notes are on the crystal's structure and ground state.", "The gap in r²SCAN+rVV10 is typically 20 to 30% too narrow, by our tests."], "caution": "Some of these results are doubtful; see the notes after them.", "structure": {"cell": {"a": 6.073, "b": 6.986, "c": 8.359, "alpha": 76.38, "beta": 69.31, "gamma": 69.67}, "sites": [["Ca", "2i", 0.0933, 0.2697, 0.1911], ["H", "2i", 0.1575, 0.2114, 0.836], ["H", "2i", 0.2139, 0.0013, 0.5769], ["H", "2i", 0.2671, 0.9793, 0.9137], ["H", "2i", 0.2918, 0.8481, 0.3722], ["H", "2i", 0.3766, 0.8107, 0.6694], ["H", "2i", 0.4629, 0.8664, 0.1847], ["C", "2i", 0.062, 0.398, 0.5489], ["C", "2i", 0.4193, 0.5759, 0.9446], ["O", "2i", 0.0721, 0.409, 0.6935], ["O", "2i", 0.1416, 0.2403, 0.475], ["O", "2i", 0.2207, 0.1225, 0.9312], ["O", "2i", 0.2311, 0.537, 0.9496], ["O", "2i", 0.2483, 0.8508, 0.6129], ["O", "2i", 0.2897, 0.8969, 0.2534], ["O", "2i", 0.4925, 0.7278, 0.8575]], "relaxed_in": "r²SCAN+rVV10", "starting_structure": "a measured one from the Crystallography Open Database"}, "values": {"conductivity_W_per_m_K": null}, "ground_state": {"method": "r²SCAN+rVV10", "program": "dft", "energy_above_hull_meV_per_atom": 28, "magnetic_order": "none"}, "notes_on_the_results": {"notes": ["The conductivity isn't settled, since at 600 K the calculated widths of its phonons are on average 55.5% of their frequencies, counting none as over 100%, and we trust this perturbation theory only up to 8%. Without four-phonon scattering, whose calculated rates are unsure once they are so high, the mean width would be 9.8%. The fitted force constants give no imaginary phonon.", "Much of the heat would pass by tunnelling between modes, which this method overestimates in a crystal of weakly bound layers, chains or molecules. The solution itself came to 1.95 W/(m K), as a mean over directions. That and the figures below may be far off, and count as no values. In our tests, crystals that were too anharmonic mostly came out at 0.4 to 0.9 times their measured conductivities, but CuI at 4 times. The force constants were fitted to the forces in 142 randomly displaced supercells, with Born charges found by perturbation theory with r²SCAN.", "By direction, the solution came to 1.61 W/(m K) along a, 1.85 along b and 2.23 along c, and its principal values are 1.47, 1.83 and 2.56. The lowest lies 21° from a. The lowest isn't settled, since much of it is tunnelling between modes, which this method overestimates across weakly bound layers or chains.", "The heat capacity is 3.03 MJ/(m³ K). In displacements as large as classical thermal motion's, the cubic forces are 22% of the harmonic ones. The strongest bonds set that figure, which says little of a loosely held atom. Over all the modes, most of which carry little heat, the phonons' widths are on average 55.5% of their frequencies, and would be 9.8% without four-phonon scattering. Four-phonon collisions make 62% of the scattering of those that carry the heat.", "Half of the heat is carried by phonons below 48 cm⁻¹, and nine tenths below 166, in a spectrum that reaches 3628 and whose widest gap runs from 1733 to 3182. Half is carried by free paths of over 2.8 nm, in modes that hold 0.30% of the heat capacity. Half is carried by phonons that are faster than 2.8 km/s, and half by those that live longer than 0.70 ps. These medians follow whichever modes still carry the heat, so more scattering can raise them.", "By frequency, in steps of 50 cm⁻¹ from zero, the shares of the heat are 52, 31, 5, 4, 2 and 2%, with 3% above 300. By branch, counted from the lowest at each wavevector, the first 6 carry 20, 41, 18, 2, 1 and 1%, and the other 90 together 16%.", "These are the 8 modes with the largest shares of the heat on this mesh of 175 wavevectors, each with its number of equivalent wavevectors, its frequency, speed and lifetime, and their joint share: branch 2 at q = (0, 0, 1/5), ×2, 29 cm⁻¹, 3.4 km/s, 4.6 ps, 9.3%; branch 1 at q = (0, 1/5, 0), ×2, 24 cm⁻¹, 2.8 km/s, 2.3 ps, 3.9%; branch 3 at q = (0, 0, 1/5), ×2, 52 cm⁻¹, 5.5 km/s, 0.71 ps, 3.8%; branch 2 at q = (1/7, 1/5, 0), ×2, 35 cm⁻¹, 2.9 km/s, 2.2 ps, 3.7%; branch 2 at q = (0, 1/5, 0), ×2, 29 cm⁻¹, 3.1 km/s, 1.7 ps, 3.4%; branch 3 at q = (0, 1/5, 0), ×2, 52 cm⁻¹, 5.0 km/s, 0.65 ps, 3.4%; branch 3 at q = (1/7, 0, 0), ×2, 39 cm⁻¹, 4.7 km/s, 0.85 ps, 3.3%; branch 2 at q = (1/7, 0, 1/5), ×2, 33 cm⁻¹, 2.8 km/s, 2.2 ps, 3.0%. The modes nearest Γ also stand for the longer waves that the mesh misses, so their shares, and those of the lowest frequencies, depend on the mesh. The four-phonon rates are sampled at random, so the lifetime and share of a mode that is scattered mostly that way can be far off.", "It would be 22% higher without four-phonon scattering, the same with one isotope of each element, and the same by relaxation times, which treat every collision as resisting the flow. Tunnelling between modes gives 93% of it, or 1.8 W/(m K), which is left out of the shares of the heat above. In grains of 100 nm, whose walls scatter every phonon, it is 1.95 W/(m K), or 100% as much. That includes 1.8 W/(m K) of tunnelling, which was calculated again with the walls' scattering added to the modes' widths. Of the heat in those grains, tunnelling aside, half is carried below 49 cm⁻¹ and nine tenths below 173, and the lowest three branches carry 78%. Tunnelling isn't calculated again for the mean values without four-phonon scattering and with one isotope of each element, but is held at 1.8 W/(m K).", "By the fitted force constants, the lowest optical mode at Γ is 68 cm⁻¹, with 88% of its kinetic energy on O (36% on O1 and 21% on O3); and the lowest mode of the waves that double the cell, at q = (0, 0, 1/2), is 42 cm⁻¹, moving the atoms mostly along a, with 59% of its kinetic energy on O (12% on O4 and 10% on O7) and 29% on Ca. A mode can be low because its atoms are heavy, so these shares needn't show which atom is held most loosely.", "At 600 K its phonons are strongly damped. Heat then also shifts their frequencies, which is left out, and can change the value by a third or more. The widths and the four-phonon share may be too high, and the conductivity too low, since the crystal has stiff bonds, with phonons up to 3628 cm⁻¹, and where such bonds swing, as in a molecular ion, this method can overstate four-phonon scattering. Hydrogen's zero-point motion is large, and its effect on the force constants is left out. In our test, r²SCAN gave LiH 1.5 times its measured conductivity, and NaH 3 times a pressed pellet's.", "A separate calculation of its harmonic spectrum, by frozen waves, found no imaginary mode at its own wavevectors."]}, "run_times": {"this_property": ["Drawing of randomly displaced supercells: 8 s on 4 vCPUs (AMD EPYC).", "r²SCAN+rVV10 single point, 146 runs: from 4 s (128 atoms, 2 k-points) to 21 s (160 atoms, 2×2×2 k-mesh) on 16 vCPUs (AMD EPYC), summing to 24 min.", "r²SCAN DFPT permittivity and Born charges with their ground state (32 atoms, 36 k-points, further k-points of its own for the field's response): 13 s on 16 vCPUs (AMD EPYC).", "phono3py and FourPhonon, phonon Boltzmann transport with three-phonon scattering and randomly sampled four-phonon processes, after a fit of force constants to given forces (32 atoms, 175 three-phonon q-points): 23 min on 32 vCPUs (AMD EPYC).", "Together these used 19 vCPU-hours."]}}